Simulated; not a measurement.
{"series": "dissociative adsorption, as the site changes (reaction: PH₃(g) → PH₂* + H*; crystal: GaN; face: (10-10); cover of the other sites: none)", "what_changes": "the site", "about": "These values are gathered from the members' own records, and the series may have further members that aren't given here. A pair of members is compared in the methods that have both. The methods disagree on it if two put it in opposite orders, each by more than any stated margin, and it's otherwise too close to tell if one is within that margin. Signs are counted likewise. A percentage is null where the mean size is within the margin. Agreement between methods doesn't show that they're right.", "quantities": [{"quantity": "the barrier from the lowest earlier minimum on the surface to the saddle, in eV", "methods_and_checks": ["Plane-wave PAW DFT on slabs in the DFT code, with no zero-point terms. A learned potential proposed the structures, r²SCAN+rVV10 converged them, and any other method is a single point on those. This sort of step missed our check against measurements. Against 3 measured activation energies of hydrides' and HCl's sticking on Si(001) and Ge(001), with zero-point terms added and the lowest of our mechanisms for each, r²SCAN+rVV10 was off by 0.33 eV on average (98% of their mean size), and too low in each. On the same structures the error was 0.26 eV (77%) in HSE06-D3(BJ), 0.21 eV (62%) in rev-vdW-DF2, 0.19 eV (57%) in RPBE. An apparent activation energy of sticking is only a rough measure of the saddle's energy from the gas. RPBE has no dispersion term, so can put a state that dispersion binds, as it does a large adsorbed molecule, far too high. The methods' agreement is therefore also counted without it."], "members": [{"member": "at two bonded surface atoms (bare Ga and bare N)", "r²SCAN+rVV10": 0.85, "HSE06-D3(BJ)": 0.87, "rev-vdW-DF2": 0.81, "RPBE": 0.77, "ωB97M-V": 1.03}, {"member": "at two top atoms that face each other across a trough (bare Ga and bare N)", "r²SCAN+rVV10": 0.25, "HSE06-D3(BJ)": 0.24, "rev-vdW-DF2": 0.25, "RPBE": 0.26, "ωB97M-V": 0.38}], "agreement": {"margin": 0.03, "all methods but RPBE": {"on_each_member's_sign": {"agree": 2, "disagree": 0}, "on_each_pair's_order": {"agree": 1, "disagree": 0}}, "all methods": {"on_each_member's_sign": {"agree": 2, "disagree": 0}, "on_each_pair's_order": {"agree": 1, "disagree": 0}}, "HSE06-D3(BJ) against r²SCAN+rVV10": {"on_each_member's_sign": {"agree": 2, "disagree": 0}, "on_each_pair's_order": {"agree": 1, "disagree": 0}, "mean_difference": 0.005, "mean_absolute_difference_as_percent_of_the_mean_size": 2.7, "mean_absolute_difference_in_changes_between_members_as_percent_of_their_mean_size": 5.0}, "rev-vdW-DF2 against r²SCAN+rVV10": {"on_each_member's_sign": {"agree": 2, "disagree": 0}, "on_each_pair's_order": {"agree": 1, "disagree": 0}, "mean_difference": -0.02, "mean_absolute_difference_as_percent_of_the_mean_size": 3.6, "mean_absolute_difference_in_changes_between_members_as_percent_of_their_mean_size": 6.7}, "ωB97M-V against r²SCAN+rVV10": {"on_each_member's_sign": {"agree": 2, "disagree": 0}, "on_each_pair's_order": {"agree": 1, "disagree": 0}, "mean_difference": 0.155, "mean_absolute_difference_as_percent_of_the_mean_size": 28.2, "mean_absolute_difference_in_changes_between_members_as_percent_of_their_mean_size": 8.3}, "RPBE against r²SCAN+rVV10": {"on_each_member's_sign": {"agree": 2, "disagree": 0}, "on_each_pair's_order": {"agree": 1, "disagree": 0}, "mean_difference": -0.035, "mean_absolute_difference_as_percent_of_the_mean_size": 8.2, "mean_absolute_difference_in_changes_between_members_as_percent_of_their_mean_size": 15.0}}}, {"quantity": "the largest rise on the whole way from the reactants to the products, any desorption included, in eV", "methods_and_checks": ["Plane-wave PAW DFT on slabs in the DFT code, with no zero-point terms. A learned potential proposed the structures, r²SCAN+rVV10 converged them, and any other method is a single point on those. This sort of step missed our check against measurements. Against 3 measured activation energies of hydrides' and HCl's sticking on Si(001) and Ge(001), with zero-point terms added and the lowest of our mechanisms for each, r²SCAN+rVV10 was off by 0.33 eV on average (98% of their mean size), and too low in each. On the same structures the error was 0.26 eV (77%) in HSE06-D3(BJ), 0.21 eV (62%) in rev-vdW-DF2, 0.19 eV (57%) in RPBE. An apparent activation energy of sticking is only a rough measure of the saddle's energy from the gas. RPBE has no dispersion term, so can put a state that dispersion binds, as it does a large adsorbed molecule, far too high. The methods' agreement is therefore also counted without it."], "members": [{"member": "at two bonded surface atoms (bare Ga and bare N)", "r²SCAN+rVV10": 0.85, "HSE06-D3(BJ)": 0.87, "rev-vdW-DF2": 0.81, "RPBE": 0.77, "ωB97M-V": 1.03}, {"member": "at two top atoms that face each other across a trough (bare Ga and bare N)", "r²SCAN+rVV10": 0.25, "HSE06-D3(BJ)": 0.24, "rev-vdW-DF2": 0.25, "RPBE": 0.26, "ωB97M-V": 0.38}], "agreement": {"margin": 0.03, "all methods but RPBE": {"on_each_member's_sign": {"agree": 2, "disagree": 0}, "on_each_pair's_order": {"agree": 1, "disagree": 0}}, "all methods": {"on_each_member's_sign": {"agree": 2, "disagree": 0}, "on_each_pair's_order": {"agree": 1, "disagree": 0}}, "HSE06-D3(BJ) against r²SCAN+rVV10": {"on_each_member's_sign": {"agree": 2, "disagree": 0}, "on_each_pair's_order": {"agree": 1, "disagree": 0}, "mean_difference": 0.005, "mean_absolute_difference_as_percent_of_the_mean_size": 2.7, "mean_absolute_difference_in_changes_between_members_as_percent_of_their_mean_size": 5.0}, "rev-vdW-DF2 against r²SCAN+rVV10": {"on_each_member's_sign": {"agree": 2, "disagree": 0}, "on_each_pair's_order": {"agree": 1, "disagree": 0}, "mean_difference": -0.02, "mean_absolute_difference_as_percent_of_the_mean_size": 3.6, "mean_absolute_difference_in_changes_between_members_as_percent_of_their_mean_size": 6.7}, "ωB97M-V against r²SCAN+rVV10": {"on_each_member's_sign": {"agree": 2, "disagree": 0}, "on_each_pair's_order": {"agree": 1, "disagree": 0}, "mean_difference": 0.155, "mean_absolute_difference_as_percent_of_the_mean_size": 28.2, "mean_absolute_difference_in_changes_between_members_as_percent_of_their_mean_size": 8.3}, "RPBE against r²SCAN+rVV10": {"on_each_member's_sign": {"agree": 2, "disagree": 0}, "on_each_pair's_order": {"agree": 1, "disagree": 0}, "mean_difference": -0.035, "mean_absolute_difference_as_percent_of_the_mean_size": 8.2, "mean_absolute_difference_in_changes_between_members_as_percent_of_their_mean_size": 15.0}}}, {"quantity": "the saddle's energy from the gas, in eV", "methods_and_checks": ["Plane-wave PAW DFT on slabs in the DFT code, with no zero-point terms. A learned potential proposed the structures, r²SCAN+rVV10 converged them, and any other method is a single point on those. This sort of step missed our check against measurements. Against 3 measured activation energies of hydrides' and HCl's sticking on Si(001) and Ge(001), with zero-point terms added and the lowest of our mechanisms for each, r²SCAN+rVV10 was off by 0.33 eV on average (98% of their mean size), and too low in each. On the same structures the error was 0.26 eV (77%) in HSE06-D3(BJ), 0.21 eV (62%) in rev-vdW-DF2, 0.19 eV (57%) in RPBE. An apparent activation energy of sticking is only a rough measure of the saddle's energy from the gas. RPBE has no dispersion term, so can put a state that dispersion binds, as it does a large adsorbed molecule, far too high. The methods' agreement is therefore also counted without it."], "members": [{"member": "at two bonded surface atoms (bare Ga and bare N)", "r²SCAN+rVV10": -0.19, "HSE06-D3(BJ)": -0.26, "rev-vdW-DF2": -0.1, "RPBE": 0.36, "ωB97M-V": 0.05}, {"member": "at two top atoms that face each other across a trough (bare Ga and bare N)", "r²SCAN+rVV10": -0.79, "HSE06-D3(BJ)": -0.89, "rev-vdW-DF2": -0.67, "RPBE": -0.16, "ωB97M-V": -0.61}], "agreement": {"margin": 0.03, "all methods but RPBE": {"on_each_member's_sign": {"agree": 1, "disagree": 1}, "on_each_pair's_order": {"agree": 1, "disagree": 0}}, "all methods": {"on_each_member's_sign": {"agree": 1, "disagree": 1}, "on_each_pair's_order": {"agree": 1, "disagree": 0}}, "HSE06-D3(BJ) against r²SCAN+rVV10": {"on_each_member's_sign": {"agree": 2, "disagree": 0}, "on_each_pair's_order": {"agree": 1, "disagree": 0}, "mean_difference": -0.085, "mean_absolute_difference_as_percent_of_the_mean_size": 17.3, "mean_absolute_difference_in_changes_between_members_as_percent_of_their_mean_size": 5.0}, "rev-vdW-DF2 against r²SCAN+rVV10": {"on_each_member's_sign": {"agree": 2, "disagree": 0}, "on_each_pair's_order": {"agree": 1, "disagree": 0}, "mean_difference": 0.105, "mean_absolute_difference_as_percent_of_the_mean_size": 21.4, "mean_absolute_difference_in_changes_between_members_as_percent_of_their_mean_size": 5.0}, "ωB97M-V against r²SCAN+rVV10": {"on_each_member's_sign": {"agree": 1, "disagree": 1}, "on_each_pair's_order": {"agree": 1, "disagree": 0}, "mean_difference": 0.21, "mean_absolute_difference_as_percent_of_the_mean_size": 42.9, "mean_absolute_difference_in_changes_between_members_as_percent_of_their_mean_size": 10.0}, "RPBE against r²SCAN+rVV10": {"on_each_member's_sign": {"agree": 1, "disagree": 1}, "on_each_pair's_order": {"agree": 1, "disagree": 0}, "mean_difference": 0.59, "mean_absolute_difference_as_percent_of_the_mean_size": 120.4, "mean_absolute_difference_in_changes_between_members_as_percent_of_their_mean_size": 13.3}}}, {"quantity": "the adsorption energy, in eV", "methods_and_checks": ["Plane-wave PAW DFT on slabs in the DFT code, with no zero-point terms. A learned potential proposed the structures, r²SCAN+rVV10 converged them, and any other method is a single point on those. This sort of step missed our check against measurements. Against 3 measured activation energies of hydrides' and HCl's sticking on Si(001) and Ge(001), with zero-point terms added and the lowest of our mechanisms for each, r²SCAN+rVV10 was off by 0.33 eV on average (98% of their mean size), and too low in each. On the same structures the error was 0.26 eV (77%) in HSE06-D3(BJ), 0.21 eV (62%) in rev-vdW-DF2, 0.19 eV (57%) in RPBE. An apparent activation energy of sticking is only a rough measure of the saddle's energy from the gas. RPBE has no dispersion term, so can put a state that dispersion binds, as it does a large adsorbed molecule, far too high. The methods' agreement is therefore also counted without it."], "members": [{"member": "at two bonded surface atoms (bare Ga and bare N)", "r²SCAN+rVV10": -1.04, "HSE06-D3(BJ)": -1.13, "rev-vdW-DF2": -0.92, "RPBE": -0.42, "ωB97M-V": -0.99}, {"member": "at two top atoms that face each other across a trough (bare Ga and bare N)", "r²SCAN+rVV10": -1.04, "HSE06-D3(BJ)": -1.13, "rev-vdW-DF2": -0.92, "RPBE": -0.42, "ωB97M-V": -0.99}], "agreement": {"margin": 0.03, "all methods but RPBE": {"on_each_member's_sign": {"agree": 2, "disagree": 0}, "on_each_pair's_order": {"agree": 0, "disagree": 0, "too_close_to_tell": 1}}, "all methods": {"on_each_member's_sign": {"agree": 2, "disagree": 0}, "on_each_pair's_order": {"agree": 0, "disagree": 0, "too_close_to_tell": 1}}, "HSE06-D3(BJ) against r²SCAN+rVV10": {"on_each_member's_sign": {"agree": 2, "disagree": 0}, "on_each_pair's_order": {"agree": 0, "disagree": 0, "too_close_to_tell": 1}, "mean_difference": -0.09, "mean_absolute_difference_as_percent_of_the_mean_size": 8.7, "mean_absolute_difference_in_changes_between_members_as_percent_of_their_mean_size": null}, "rev-vdW-DF2 against r²SCAN+rVV10": {"on_each_member's_sign": {"agree": 2, "disagree": 0}, "on_each_pair's_order": {"agree": 0, "disagree": 0, "too_close_to_tell": 1}, "mean_difference": 0.12, "mean_absolute_difference_as_percent_of_the_mean_size": 11.5, "mean_absolute_difference_in_changes_between_members_as_percent_of_their_mean_size": null}, "ωB97M-V against r²SCAN+rVV10": {"on_each_member's_sign": {"agree": 2, "disagree": 0}, "on_each_pair's_order": {"agree": 0, "disagree": 0, "too_close_to_tell": 1}, "mean_difference": 0.05, "mean_absolute_difference_as_percent_of_the_mean_size": 4.8, "mean_absolute_difference_in_changes_between_members_as_percent_of_their_mean_size": null}, "RPBE against r²SCAN+rVV10": {"on_each_member's_sign": {"agree": 2, "disagree": 0}, "on_each_pair's_order": {"agree": 0, "disagree": 0, "too_close_to_tell": 1}, "mean_difference": 0.62, "mean_absolute_difference_as_percent_of_the_mean_size": 59.6, "mean_absolute_difference_in_changes_between_members_as_percent_of_their_mean_size": null}}}, {"quantity": "the reaction energy, in eV", "methods_and_checks": ["Plane-wave PAW DFT on slabs in the DFT code, with no zero-point terms. A learned potential proposed the structures, r²SCAN+rVV10 converged them, and any other method is a single point on those. This sort of step missed our check against measurements. Against 3 measured activation energies of hydrides' and HCl's sticking on Si(001) and Ge(001), with zero-point terms added and the lowest of our mechanisms for each, r²SCAN+rVV10 was off by 0.33 eV on average (98% of their mean size), and too low in each. On the same structures the error was 0.26 eV (77%) in HSE06-D3(BJ), 0.21 eV (62%) in rev-vdW-DF2, 0.19 eV (57%) in RPBE. An apparent activation energy of sticking is only a rough measure of the saddle's energy from the gas. RPBE has no dispersion term, so can put a state that dispersion binds, as it does a large adsorbed molecule, far too high. The methods' agreement is therefore also counted without it."], "members": [{"member": "at two bonded surface atoms (bare Ga and bare N)", "r²SCAN+rVV10": -2.38, "HSE06-D3(BJ)": -2.54, "rev-vdW-DF2": -2.19, "RPBE": -1.76, "ωB97M-V": -2.42}, {"member": "at two top atoms that face each other across a trough (bare Ga and bare N)", "r²SCAN+rVV10": -1.88, "HSE06-D3(BJ)": -2.05, "rev-vdW-DF2": -1.71, "RPBE": -1.28, "ωB97M-V": -1.89}], "agreement": {"margin": 0.03, "all methods but RPBE": {"on_each_member's_sign": {"agree": 2, "disagree": 0}, "on_each_pair's_order": {"agree": 1, "disagree": 0}}, "all methods": {"on_each_member's_sign": {"agree": 2, "disagree": 0}, "on_each_pair's_order": {"agree": 1, "disagree": 0}}, "HSE06-D3(BJ) against r²SCAN+rVV10": {"on_each_member's_sign": {"agree": 2, "disagree": 0}, "on_each_pair's_order": {"agree": 1, "disagree": 0}, "mean_difference": -0.165, "mean_absolute_difference_as_percent_of_the_mean_size": 7.7, "mean_absolute_difference_in_changes_between_members_as_percent_of_their_mean_size": 2.0}, "rev-vdW-DF2 against r²SCAN+rVV10": {"on_each_member's_sign": {"agree": 2, "disagree": 0}, "on_each_pair's_order": {"agree": 1, "disagree": 0}, "mean_difference": 0.18, "mean_absolute_difference_as_percent_of_the_mean_size": 8.5, "mean_absolute_difference_in_changes_between_members_as_percent_of_their_mean_size": 4.0}, "ωB97M-V against r²SCAN+rVV10": {"on_each_member's_sign": {"agree": 2, "disagree": 0}, "on_each_pair's_order": {"agree": 1, "disagree": 0}, "mean_difference": -0.025, "mean_absolute_difference_as_percent_of_the_mean_size": 1.2, "mean_absolute_difference_in_changes_between_members_as_percent_of_their_mean_size": 6.0}, "RPBE against r²SCAN+rVV10": {"on_each_member's_sign": {"agree": 2, "disagree": 0}, "on_each_pair's_order": {"agree": 1, "disagree": 0}, "mean_difference": 0.61, "mean_absolute_difference_as_percent_of_the_mean_size": 28.6, "mean_absolute_difference_in_changes_between_members_as_percent_of_their_mean_size": 4.0}}}]}